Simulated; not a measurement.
{"formula": "RbBi2", "space_group": "Fd-3m", "property": "sound speeds, the Debye temperature, and rough estimates of the thermal conductivity", "method": {"name": "Christoffel's equation for sound, starting from the crystal as relaxed in LAK", "program": "VASP 6.6.1", "run_in": "LAK", "by_quantity": ["Debye temperature, longitudinal speed of sound, transverse speed of sound: LAK, from the elastic constants"], "in_general": "The elastic constants, from strained cells in the ground state's own method, give the speeds and the Debye temperature. Cahill's model gives the conductivity of a glass, and Slack's formula a rough one for the crystal, with no scattering calculated and the anharmonicity guessed from Poisson's ratio. In our test on 51 measured crystals, with r²SCAN's elastic constants, Slack's was typically off by a factor of 2.6, either way. The ground state's own program gives the stresses. Our own scripts fit the elastic constants to them, and apply the published formulas."}, "values": {"longitudinal_sound_speed_of_a_polycrystal_in_km/s": 2.34, "shear_sound_speed_of_a_polycrystal_in_km/s": 1.11, "Debye_mean_of_the_sound_speeds_in_km/s": 1.24, "highest_sound_speed_in_any_direction_in_km/s": 2.35, "lowest_sound_speed_in_any_direction_in_km/s": 1.09, "acoustic_impedance_of_a_polycrystal_in_MRayl": 16.4, "Debye_temperature_from_the_elastic_constants_in_K": 109, "least_lattice_thermal_conductivity_at_300_K_by_Cahill's_model_in_W/(m_K)": 0.22, "lattice_thermal_conductivity_at_300_K_by_Slack's_formula_in_W/(m_K)": null}, "structure": {"origin_choice": 2, "cell": {"a": 9.837}, "sites": [["Rb", "8a", 0.125, 0.125, 0.125], ["Bi", "16d", 0.5, 0.5, 0.5]], "relaxed_in": "LAK", "starting_structure": "a calculated one from the Materials Project"}, "notes_on_the_results": {"notes": ["Sound, from the elastic constants by VASP's LAK: in a polycrystal 2.34 km/s lengthwise and 1.11 in shear, from a bulk modulus of 26.9 GPa, a shear modulus of 8.6 GPa and a density of 7.03 g/cm³. Its acoustic impedance is 16.4 MRayl.", "The three waves' speeds in km/s are 2.35, 1.09 and 1.09 along a. Over all directions they range from 1.09 to 2.35.", "Debye temperature: 109 K, from a mean speed of 1.24 km/s, which is over the single crystal's directions and weights the slowest waves most.", "Cahill's model gives 0.22 W/(m K) at 300 K for the conductivity that its lattice would have as a glass, which is roughly the least that it could have.", "In LAK it is a metal, whose electrons carry and scatter heat, so Slack's estimate is left out."]}, "run_times": {"this_calculation": ["The learned potential PET-OMat, finite-difference Hessian to precondition DFT's relaxation, 2 runs (6 atoms): 8 to 9 s each on 4 vCPUs (AMD EPYC).", "VASP, LAK relaxation in a fixed cell for the elastic constants, 2 runs (6 atoms, 10×10×10 k-mesh, 2 steps): 13 to 17 min each on 32 vCPUs (Intel Xeon).", "Together these used 16 vCPU-hours."]}}